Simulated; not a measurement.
{"formula": "Na3CrPu2Se6", "space_group": "C2/m", "property": "magnetic ground state among collinear orders", "method": {"name": "r²SCAN", "program": "dft", "known_error": "On compounds of Ce, Yb and the actinides in our tests, it told rightly whether a magnet has a net moment or is an antiferromagnet in 29 of 41, and gave moments to 30 of 43 that have no magnetic order."}, "notes": ["The moments are spins alone, and a site's is that within a sphere whose radius is about 0.4 of its atom's shortest bond.", "A label such as Se1 counts that element's sites, in the structure's order.", "The values with spin–orbit coupling rest on a further run, with no atom moved and the spins started along c. All the others leave it out. A small change in an actinide's spin doesn't show that the coupling matters little.", "A partly filled 5f shell has several states in r²SCAN, and a calculation can end in one that is up to 0.1 eV per atom above the lowest, with another gap and another ranking of the magnetic orders.", "The moments on plutonium are the spins alone, without the orbital moment, which opposes the spin and is usually as large or larger. The real moments on plutonium, and their order, may be quite different, or they may vanish. With five 5f electrons plutonium's real moment is about 1 μB at most, and with six it is zero, so a larger spin here doesn't mean a larger real moment.", "r²SCAN puts the filled 5f levels of plutonium too high and the empty ones too low, so the real gap may be much wider than r²SCAN's.", "The ground state's two gaps alone don't show whether spin–orbit coupling has inverted the bands."], "caution": "Some of these results are doubtful; see the notes after them.", "values": {"magnetic_order": "ferromagnetic", "kind_of_order_is_decided_in_this_method": false, "net_moment_μB_per_formula_unit": 13.0, "magnetisation_T": 0.5, "site_moments_μB": {"Cr": 3.11, "Pu": 4.81, "Se1": -0.09, "Se2": -0.09}, "with_spin_orbit": {"sizes_of_spin_moments_μB": {"Cr": 3.13, "Pu": 4.63}, "net_spin_moment_μB_per_formula_unit": 12.72}, "without_it_on_the_same_k_points": {"sizes_of_spin_moments_μB": {"Cr": 3.11, "Pu": 4.81}, "net_spin_moment_μB_per_formula_unit": 13.0}, "list_of_orders": [{"order": "parallel spins", "energy_meV_per_magnetic_atom": 0}, {"order": "spins opposed in none of the Cr–Pu pairs at 4.07 Å, none of the Pu–Pu pairs at 4.10 Å, all at 7.26 Å and all of the Cr–Cr pairs at 7.28 Å", "energy_meV_per_magnetic_atom": 0.6}, {"order": "spins opposed in none of the Cr–Pu pairs at 4.07 Å, 1/3 of the Pu–Pu pairs at 4.10 Å, none at 7.26 Å and half of the Cr–Cr pairs at 7.28 Å", "energy_meV_per_magnetic_atom": 5.6}, {"order": "spins opposed in all of the Cr–Pu pairs at 4.07 Å, 2/3 of the Pu–Pu pairs at 4.10 Å, half at 7.26 Å and all of the Cr–Cr pairs at 7.28 Å", "energy_meV_per_magnetic_atom": 17.1}, {"order": "Cr opposed to Pu (spins opposed in all of the Cr–Pu pairs at 4.07 Å, none of the Pu–Pu pairs at 4.10 Å, none at 7.26 Å and none of the Cr–Cr pairs at 7.28 Å)", "energy_meV_per_magnetic_atom": 23}]}, "structure": {"cell": {"a": 7.141, "b": 12.231, "c": 7.276, "beta": 109.18}, "sites": [["Na", "2a", 0, 0, 0], ["Na", "4g", 0, 0.3327, 0], ["Cr", "2d", 0, 0.5, 0.5], ["Pu", "4h", 0, 0.1674, 0.5], ["Se", "4i", 0.2703, 0, 0.7182], ["Se", "8j", 0.2275, 0.3473, 0.7255]], "relaxed_in": "r²SCAN", "starting_structure": "a calculated one from the Alexandria database"}, "ground_state": {"method": "r²SCAN", "program": "dft", "energy_above_hull_meV_per_atom": 44}, "notes_on_the_results": {"notes": ["By their coarse meshes of k-points, the list's energies can be several meV off.", "The magnetic order is undecided, since the lowest states are too close to rank with confidence. One of them has opposed spins and no net moment, and the values are for another.", "This is the lowest state found from 14 collinear starts. The list's distances and energies, per Cr or Pu atom, are from rougher runs with fewer k-points, on the structure relaxed from parallel spins. With the full k-points, and relaxed only where that promised a gain, the best other state lies 0.6 meV per Cr or Pu atom higher. The gap depends on the order: in r²SCAN and on the same k-points, another state, with opposed spins and no net moment, has a gap that is 0.09 eV wider. The list leaves out further states, from +11.8 up."]}}